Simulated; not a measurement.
{"step": "Mo(NH2)(PF3)4* → Mo(NH2)(PF3)3* + PF3*", "face": "β-Mo₂N(001)", "about": "Part of a network of reactions for the thermal atomic layer deposition of Mo2N on itself. The slab was cut from the crystal at rev-vdW-DF2's lattice (a = 4.244, c = 7.987 Å), and is 10.3 Å thick, with its lowest 67% of atoms held and Mo and N outermost. In rev-vdW-DF2 it had the lowest surface energy of 12 endings with the film's own formula, of 8 low-index faces that aren't polar, each in its smallest cell. In rev-vdW-DF2's tests of this slab with Cl, CO and an adatom, a finer k-mesh than the energies' moved an energy of adsorption by up to 0.03 eV (1.3%), a wider cell (where the site was the same) by 0.01 eV (0.4%), and more held layers by 0.01 eV (0.6%), where the percentages are of those energies' mean size. In rev-vdW-DF2 3.5% of the bulk crystal's phonon modes are imaginary, down to 125i cm⁻¹, so it may distort, though this slab didn't. By that functional's static energies this ending would take up more N wherever the film is stable, so a lone fragment here binds to a face that would probably be partly covered. Vibrations are taken on a rigid slab, so by the reduced mass the stretch of a bond to one of its N, other than H's, can be a quarter or more too low. The film is taken to be this form of the crystal, though it may grow in another, or be amorphous.", "method": "Plane-wave PAW DFT in our DFT code. rev-vdW-DF2 made the structures and vibrations, from starts that learned potentials proposed, and r²SCAN+rVV10, optB88-vdW and RPBE are single points on those structures. optB88-vdW is close kin to rev-vdW-DF2, so their agreement shows little, and RPBE has no dispersion, so it binds large fragments too weakly. A star marks what is adsorbed. Each fragment is alone in its cell on a clean face, where a film that grows is crowded and rough. Energies are electronic, with no zero-point energy unless they say so. The slab is Mo108N54, with its lowest 108 atoms held, in a cell of 1.62 nm² by 30 Å, with a dipole correction. Its k-mesh is 2×2 shifted for structures and 2×2 shifted for energies, which are extrapolated from a Gaussian smearing of 0.2 eV. Each energy had a search for lower electronic states. rev-vdW-DF2's also tested for a magnet, and the other methods have spin only where it found one. Wavenumbers are with the slab held still, so by the reduced mass the stretch of a bond to one of its atoms is too low, by up to about half where that atom is much the lighter. Reactants and products are each at their lowest found, and apart, from runs that aren't among those timed here. Atoms count as bonded within 1.22 times the sum of their covalent radii plus 0.1 Å, and hollows of different stacking aren't told apart.", "search": "The learned potential PET-MAD began 18 scans and 40 guesses with the bonds half made, and refined the lowest, which it also tried at 24 other places. Another learned potential climbed from 32 copies of the lowest tops. DFT tried 2 of the lowest paths, and a lower one may exist. Moves between sites and conformers are taken to be faster than the step. One calculator jumped between all these structures, which is the likely cause of any warning on its trajectory's energy.", "known_errors": ["Against 15 barriers of small molecules on Ru, Rh, Ir and NiAl, derived from measurements (three are those of functionals that match molecular beams, one of them RPBE), the mean absolute error was 0.41 eV (46% of the mean size) in rev-vdW-DF2, 0.50 (55%) in r²SCAN+rVV10, 0.35 (39%) in optB88-vdW and 0.16 (18%) in RPBE. On average rev-vdW-DF2 put the 7 from the gas 0.56 eV (77%) too low, the 5 splittings on the surface 0.29 eV (31%) too low and the 3 recombinations 0.28 eV (22%) too high. In rev-vdW-DF2, 29 differences between them of over 0.2 eV (0.87 on average) were 58% off, and 86% had the right sign. So rev-vdW-DF2 missed our pass mark (0.2 eV and 25%, with differences under 50% off and 85% right in sign). RPBE met it. Trends between faces are barely tested. No measured case had a halogen, a precursor or a large ligand, or was on Mo or a silicide.", "In all 26 whole reactions that were checked against tabulated enthalpies (of metal halides, carbonyls and RuO₄), all four methods put the way from the gaseous precursor to the film too far uphill, by a mean 1.6 to 1.9 eV a molecule (47% to 57% of the mean size). Their spread doesn't show this error, and how it's shared among the steps is unknown.", "A random 162 steps were searched again on PET-MAD alone, about three times as hard and from another seed. In rev-vdW-DF2 its top was over 0.1 eV lower (about 14% of a typical barrier) in 24, and that much higher in 11. Only 10 of the lower ones were converged saddles that lead to the products, and those were at most 0.5 eV lower.", "As a test of the program alone, VASP made r²SCAN+rVV10 single points on the same structures for 1099 steps of smaller fragments without spin. Its barriers differed from our DFT code's by a mean 0.004 eV (0.6% of their mean size), and by at most 0.03."], "outcome": "On the lowest proposed path DFT couldn't converge this step's saddle, so the barrier is only an estimate, which may be too high or too low. The top is no stationary point: DFT relaxed it with its reacting coordinates held where PET-MAD's path was highest, and with springs on any other bond within the adsorbate that was about to part. Its distances from the slab were held too, as a first relaxation slid away from that point or was otherwise unsound. ", "reaction_energy_eV": {"rev-vdW-DF2": -0.8, "r²SCAN+rVV10": -0.63, "optB88-vdW": -0.75, "RPBE": -1.1, "range": "0.47 eV, 57% of their mean size (0.17 eV without RPBE)", "signs": "agree"}, "in_rev-vdW-DF2": {"apart": {"Mo(NH2)(PF3)4*": "Mo to 4 Mo and 1 N; P to 1 Mo (×2); F to 1 Mo (×3); P to 2 Mo; N to 1 Mo", "Mo(NH2)(PF3)3*": "Mo to 4 Mo; F to 1 Mo (×2); P to 1 Mo; N to 1 Mo", "PF3*": "F to 1 Mo; P to 2 Mo"}, "at_the_top": {"bonds_to_the_slab_Å": {"Mo1–Mo(s)": [2.97, 2.98, 3.07, 3.17], "P3–Mo(s)": [2.49], "F4–Mo(s)": [2.31], "P7–Mo(s)": [2.99], "P11–Mo(s)": [3.05], "N18–Mo(s)": [2.11]}, "own_bonds_Å": {"Mo1–P3": 2.6, "F2–P3": 1.63, "P3–F4": 1.77, "P3–F5": 1.62, "Mo1–P7": 2.31, "F6–P7": 1.59, "P7–F8": 1.62, "P7–F9": 1.64, "Mo1–P11": 2.33, "F10–P11": 1.6, "P11–F12": 1.6, "P11–F13": 1.61, "Mo1–P15": 2.33, "F14–P15": 1.56, "P15–F16": 1.59, "P15–F17": 1.59, "Mo1–N18": 2.24}, "bader_charge_e": -1.26, "bader_charges_e": {"Mo1": 0.66, "F2": -0.78, "P3": 1.76, "F4": -0.77, "F5": -0.8, "F6": -0.79, "P7": 1.94, "F8": -0.82, "F9": -0.82, "F10": -0.81, "P11": 2.04, "F12": -0.79, "F13": -0.82, "F14": -0.78, "P15": 2.31, "F16": -0.79, "F17": -0.79, "N18": -1.14}, "work_function_eV": {"clean": 4.16, "with_it": 5.0}, "d_band_centre_of_the_bonded_atoms_when_clean_eV": -0.3, "largest_move_of_a_slab_atom_Å": 0.18, "wavenumbers_cm-1": "30 36 43 60 68 72 77 79 82 88 98 105 108 126 132 152 186 189 192 207 209 220 223 225 227 243 285 292 304 308 345 351 373 376 377 383 405 422 473 482 485 490 502 618 653 682 692 716 722 745 756 775 795 796 867 871 896 1504 3348 3425", "structure_Å": "Mo1 0.00 0.00 2.00; F2 0.77 -2.67 3.71; P3 0.19 -2.58 2.19; F4 1.41 -3.81 1.89; F5 -1.06 -3.54 2.57; F6 2.53 -0.18 4.21; P7 2.21 -0.09 2.65; F8 3.28 1.12 2.42; F9 3.28 -1.28 2.30; F10 -1.19 3.09 2.96; P11 0.13 2.18 2.80; F12 0.56 2.29 4.34; F13 1.13 3.37 2.39; F14 0.05 -0.51 5.42; P15 -0.84 -0.36 4.14; F16 -1.84 0.75 4.70; F17 -1.83 -1.58 4.39; N18 -2.24 0.03 1.87; H19 -2.68 0.86 2.29; H20 -2.74 -0.79 2.22; Mo(s) -2.24 0.08 -0.24; Mo(s) 1.86 0.08 -0.31; Mo(s) -0.20 -2.00 -0.20; Mo(s) -0.17 2.10 -0.23; Mo(s) 1.89 -4.13 -0.35"}}, "notes": ["Whatever has over nine atoms other than H is in a wider cell than the rest. Each energy is taken against its own cell's clean slab.", "In RPBE the top lies below the reactants or the products, so the barrier is only the rise to the higher of those."], "run_times": ["a search for a fragment's poses with the learned potential PET-MAD (182 atoms): 3,117 s on 16 vCPUs (AMD EPYC).", "a search for a step's saddles with the learned potential PET-MAD (182 atoms): 5,190 s on 16 vCPUs (AMD EPYC).", "rev-vdW-DF2 search for a saddle and its ends in our DFT code, with the learned potential PET-MAD choosing the steps, 3 runs (182 atoms): 1,194 to 13,334 s each on 16 vCPUs (AMD EPYC, Intel Xeon).", "rev-vdW-DF2 relaxation of a slab in our DFT code (162 atoms): 446 s on 16 vCPUs (Intel Xeon).", "rev-vdW-DF2 single point on a slab in our DFT code, with a search for lower electronic states, 3 runs (162 to 182 atoms): 199 to 826 s each on 16 vCPUs (AMD EPYC, Intel Xeon).", "r²SCAN+rVV10 single point on a slab in our DFT code, with a search for lower electronic states, 2 runs (162 to 182 atoms): 441 to 519 s each on 16 vCPUs (AMD EPYC, Intel Xeon).", "optB88-vdW single point on a slab in our DFT code, with a search for lower electronic states, 2 runs (162 to 182 atoms): 121 to 123 s each on 16 vCPUs (AMD EPYC).", "RPBE single point on a slab in our DFT code, with a search for lower electronic states, 2 runs (162 to 182 atoms): 101 to 118 s each on 16 vCPUs (AMD EPYC, Intel Xeon).", "searches for saddles and their ends with a learned potential, and not DFT (182 atoms): 34 s on one shared H100.", "rev-vdW-DF2 relaxation of a held top in our DFT code, with the learned potential PET-MAD choosing the steps (182 atoms): 360 s on 16 vCPUs (AMD EPYC).", "rev-vdW-DF2 force constants of an adsorbate by finite differences in our DFT code, 4 runs (182 atoms): 1,620 to 2,478 s each on 16 vCPUs (AMD EPYC, Intel Xeon)."]}